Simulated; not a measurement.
{"formula": "BaLa2PdO5", "space_group": "P4/mbm", "property": "elastic stiffness", "method": {"name": "r²SCAN, from the stresses under strains of about 1% with the atoms relaxed, at 0 K", "program": "dft", "known_error": "In our tests of r²SCAN on semiconductors and insulators without moments, the bulk modulus was typically 6% from the measured one (167 crystals), and the shear modulus 4%, mostly too high (57)."}, "notes": ["The constants are the independent ones, in Voigt's notation, with x along a and y in the plane of a and b.", "The first three moduli are a polycrystal's, as Hill's means of Reuss's and Voigt's bounds, and they give the sound speeds and the Debye temperature. The hydrostatic bulk modulus is a single crystal's, in the limit of zero pressure. The minimum conductivity is Cahill's estimate of what vibrations alone would carry in the same solid fully disordered, at high temperature, and isn't the crystal's.", "An elastically stable crystal can still have unstable vibrations.", "The remaining notes are on the crystal's structure and ground state.", "In our tests on compounds of Rh, Ir, Pd, Pt or Au with oxygen or a halogen, the gap in r²SCAN was typically 30 to 50% narrower than HSE06's, which may itself be too wide."], "values": {"bulk_modulus_GPa": 123, "shear_modulus_GPa": 52.0, "young_modulus_GPa": 137, "poisson_ratio": 0.32, "elastically_stable": true, "elastic_constants_GPa": {"C11": 186, "C12": 99.4, "C13": 78.6, "C33": 227, "C44": 44.5, "C66": 62.3}, "density_g_per_cm3": 7.09, "hydrostatic_bulk_modulus_GPa": 123, "bulk_modulus_bounds_GPa": [123, 124], "shear_modulus_bounds_GPa": [50.9, 53.1], "universal_anisotropy_index": 0.22, "bulk_over_shear_modulus": 2.37, "young_moduli_along_x_y_z_GPa": [126, 126, 183], "linear_compressibilities_along_x_y_z_per_TPa": [2.83, 2.83, 2.45], "longitudinal_sound_speed_km_per_s": 5.21, "transverse_sound_speed_km_per_s": 2.71, "mean_sound_speed_km_per_s": 3.03, "debye_temperature_K": 361, "minimum_lattice_thermal_conductivity_W_per_m_K": 0.95}, "structure": {"cell": {"a": 6.886, "c": 5.939}, "sites": [["Ba", "2a", 0, 0, 0], ["La", "4h", 0.1747, 0.6747, 0.5], ["Pd", "2d", 0, 0.5, 0], ["O", "2b", 0, 0, 0.5], ["O", "8k", 0.3581, 0.8581, 0.2448]], "relaxed_in": "r²SCAN", "starting_structure": "a calculated one from the Open Quantum Materials Database"}, "ground_state": {"method": "r²SCAN", "program": "dft", "energy_above_hull_meV_per_atom": 0, "magnetic_order": "none"}, "run_times": {"this_property": ["r²SCAN relaxation in a fixed cell for the elastic constants, 5 runs (18 atoms, 72 k-points): from 8 s (2 steps) to 15 s (4 steps) on 16 vCPUs (AMD EPYC), summing to 63 s."]}}